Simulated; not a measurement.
{"formula": "Sr2IrZn6", "space_group": "P-3m1", "property": "optical response and colour of a metal", "method": {"name": "r²SCAN", "program": "dft", "known_error": "In our tests on 21 metals, its reflectance near 633 nm missed the measured one by 4 percentage points in the median, but by 19 to 28 in copper, TiN and AuAl₂, and in an earlier test by 38 in VN."}, "notes": ["The spectrum is that of independent particles, without local fields or spin–orbit coupling. The free electrons' damping isn't calculated, but taken as 0.1 eV. The transitions between bands are smeared by 0.1 eV, and their lifetimes, which would smooth peaks and dips, are left out.", "A reflectance is a flat surface's at normal incidence, and the colour is that of its mirror reflection in daylight. They and ε are means over polarisations. The film is free-standing and has that mean ε, and the sunlight is AM1.5G. The sphere is far smaller than the wavelength, and a value for a range is a mean over photon energy.", "The lowest plasmon is taken as the first energy at which ε₁ rises through zero with an ε₂ under 2, or under 5 if that zero is sharp. The strongest peak of energy loss can lie far higher. Over 8 eV ε₁ often grazes zero, so the plasmon can be many eV wide, and another zero could have counted. Its energy hasn't been tested against measurement."], "values": {"unscreened_plasma_energy_of_free_electrons_eV": 4.26, "least_unscreened_plasma_energy_over_polarisations_eV": 4.16, "polarisation_of_plasmon_and_onset": "none, as they are those of the mean ε", "lowest_plasmon_eV": 11.42, "interband_onset_eV": null, "reflectance_percent": {"450 nm": 59, "550 nm": 61, "633 nm": 60, "650 nm": 61}, "permittivity_at_633_nm": {"ε1": -6.5, "ε2": 17}, "interband_ε2": {"0.5 eV": 103, "0.75 eV": 68, "1 eV": 39, "1.25 eV": 29, "1.5 eV": 22, "2 eV": 17, "3 eV": 11, "5 eV": 3.4}, "plasmonic_quality_−ε1/ε2_at_633_nm": 0.39, "colour_CIELAB": {"L*": 82, "a*": 0, "b*": 2, "C*": 2}, "sunlight_absorbed_by_an_opaque_piece_percent": 33, "daylight_through_a_10_nm_film_percent": 27, "width_of_hyperbolic_range_eV": 0.0, "absorption_of_a_small_sphere_in_water_um2_per_um3": {"400 to 700 nm": 18, "700 to 1350 nm": 5.0}, "mean_interband_ε2_from_800_to_2500_nm": 49}, "structure": {"cell": {"a": 5.83, "c": 5.952}, "sites": [["Sr", "2d", "1/3", "2/3", 0.1465], ["Ir", "1a", 0, 0, 0], ["Zn", "6i", 0.1687, 0.8313, 0.6679]], "relaxed_in": "r²SCAN", "starting_structure": "a calculated one from the Alexandria database"}, "ground_state": {"method": "r²SCAN", "program": "dft", "energy_above_hull_meV_per_atom": 71, "magnetic_order": "none"}, "notes_on_the_results": {"notes": ["The free electrons' plasma energy is 4.26 eV (4.2 across c and 4.4 along c). With the transitions between bands, the lowest plasmon lies at 11.42 eV, where the mean ε₁ rises through zero and ε₂, with the free electrons' part, is 1.0.", "The mean ε₂ of the transitions between bands is already over 1 at 0.3 eV, the lowest energy that is looked at, so no onset is given. A clear window, in which it stays under 1 just above the plasmon, is looked for only where the plasmon lies under 5 eV.", "At 633 nm, by axis, ε is −2.1 + 17i across c and −15 + 15i along c. Depending on the polarisation, it reflects 54% across c and 73% along c, a contrast of 19 points.", "The absorption of a small sphere of it in water has no strong, clear peak between 0.5 and 5 eV, but rises to 150 μm² per μm³ by 5 eV. The sphere's plasmon needs ε₁ near −3.5 and a small ε₂."]}, "run_times": {"this_property": ["r²SCAN single point with independent-particle optics (9 atoms, 486 k-points, 124 bands, k·p interpolation between the k-points): 58 s on 4 vCPUs (AMD EPYC)."]}}